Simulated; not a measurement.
{"formula": "La2S3", "space_group": "Pnma", "property": "relaxed structure and ground state", "method": {"name": "r²SCANh", "program": "dft", "in_general": "The crystal is relaxed with density functional theory in a plane-wave PAW code, using r²SCANh, a hybrid of r²SCAN with a tenth of exact exchange, with spin. DFT starts from a learned potential's guess (PET-MAD or PET-OMat) where that lies near the starting structure, and from the starting structure too where the guess goes far. A few collinear magnetic orders are tried wherever a moment survives, and the relaxation keeps the starting symmetry unless such an order lowers it. All this is at 0 K, for perfectly ordered crystals, without zero-point energy, spin–orbit coupling, a Hubbard U or long-range dispersion forces. Here r²SCAN relaxes each crystal first and searches its magnetic orders. r²SCANh then relaxes it again on a coarser k-mesh, and its energy is corrected to the usual mesh by the change that r²SCAN shows between the two. That leaves an error of about 2 meV per atom in an insulator, and up to 20 in a metal. Where both functionals give a crystal no moments and a gap of over 0.15 eV, and r²SCAN shows that the coarser mesh displaces its structure, that is corrected in the same way."}, "structure": {"cell": {"a": 7.624, "b": 4.158, "c": 15.918}, "sites": [["La", "4c", 0.1465, 0.25, 0.2044], ["La", "4c", 0.2643, 0.25, 0.9558], ["S", "4c", 0.0117, 0.25, 0.3907], ["S", "4c", 0.146, 0.25, 0.7805], ["S", "4c", 0.3717, 0.25, 0.5671]], "relaxed_in": "r²SCANh", "starting_structure": "a measured one from the Crystallography Open Database", "before_relaxation": {"space_group": "Pnma", "cell": {"a": 7.66, "b": 4.22, "c": 15.95}, "sites": [["La", "4c", 0.146, 0.25, 0.204], ["La", "4c", 0.265, 0.25, 0.955], ["S", "4c", 0.009, 0.25, 0.391], ["S", "4c", 0.144, 0.25, 0.779], ["S", "4c", 0.371, 0.25, 0.566]]}}, "values": {"volume_Å3_per_atom": 25.23, "density_g_per_cm3": 4.92, "formation_energy_eV_per_atom": -2.58, "band_gap_eV": 1.86, "least_direct_gap_eV": 1.86, "magnetic_order": "none"}, "measured": ["Measured at an unlisted temperature: a = 7.660 Å, b = 4.220 Å and c = 15.950 Å (Materials Research Bulletin 4, 227, 1969; COD 1527122). The relaxed volume is 2.1% smaller. In the measured cell, the relaxed fractional coordinates put every atom within 0.03 Å of its measured place."], "notes_on_the_results": {"notes": ["Relaxed La₂S₃: space group Pnma, 20 atoms in the primitive cell, 25.23 Å³ per atom, 4.92 g/cm³", "Neighbours: La1 has 8 S at 2.88 to 3.17 Å. La2 has 7 S at 2.88 to 3.09 Å. S1 has 5 La at 2.88 to 3.17 Å. S2 has 5 La (2 at 2.88, 1 at 2.93 and 2 at 3.06 Å). S3 has 5 La (2 at 2.92 and 3 at 3.02 Å).", "Formation energy: −2.580 eV per atom, from double hcp La (space group P6_3/mmc) and orthorhombic S₈ (space group Fddd).", "Magnetism: no moments.", "r²SCAN had relaxed the crystal to 25.27 Å³ per atom.", "Band gap (r²SCANh): 1.86 eV, direct, at Γ. On this structure r²SCAN's gap is 1.35 eV, and direct."]}, "run_times": {"this_calculation": ["r²SCAN single point, 3 runs (20 atoms): from 7 s (18 k-points) to 58 s (16 k-points, spin-polarised) on 4 vCPUs (AMD EPYC), summing to 85 s.", "r²SCAN single point (20 atoms, 96 k-points): 7 s on 16 vCPUs (AMD EPYC).", "r²SCAN relaxation (20 atoms, 16 k-points, 5 steps): 24 s on 4 vCPUs (AMD EPYC).", "r²SCANh relaxation (20 atoms, 18 k-points, 4 steps): 48 s on 16 vCPUs (AMD EPYC).", "r²SCAN single point with band energies (20 atoms, 16 k-points, bands at 44 k-points): 14 s on 16 vCPUs (AMD EPYC).", "r²SCAN single point with band energies (20 atoms, 16 k-points, bands at 4 k-points): 32 s on 4 vCPUs (AMD EPYC).", "r²SCANh single point with band energies (20 atoms, 30 k-points, bands at 1 k-point): 20 s on 32 vCPUs (AMD EPYC).", "Together these used 38 vCPU-minutes."]}}